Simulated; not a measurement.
{"formula": "BiNiO3", "space_group": "P2_1/m", "property": "surface energy and band edges", "of": {"face": "(1 1 0)", "terminations": ["O, with Bi (out of Bi2O) at 0.15 Å and 2 O at 0.58 Å beneath it as cut", "BiO (out of Bi2O), with O at 0.57 Å beneath it as cut"]}, "method": {"name": "r²SCAN+U (U = 2.4 eV on Ni) on a slab", "program": "dft"}, "notes": ["The cut isn't flat, but goes round some atoms.", "The slab's two sides differ, so its energy and stress are their means, and any pair of numbers is in the order of the terminations.", "With a U, the d or f electrons at a face may have several states, and no other was sought.", "The slab is bare and stoichiometric. A learned potential (PET-OMat) chose its cut.", "The values leave out spin–orbit coupling.", "The remaining notes are on the crystal's structure and ground state.", "In our tests on oxides of divalent Mn or Ni, the gap in r²SCAN with a U was mostly too narrow, by up to 1.8 eV.", "r²SCAN+U can choose the wrong magnetic order, or give one to a crystal that really has none."], "caution": "Some of these results are doubtful; see the notes after them.", "values": {"mean_surface_energy_J_per_m2": null, "ionisation_energy_eV": null, "electron_affinity_eV": null}, "structure": {"cell": {"a": 5.318, "b": 7.748, "c": 5.621, "beta": 90.49}, "sites": [["Bi", "2e", 0.0173, 0.25, 0.449], ["Bi", "2e", 0.4704, 0.25, 0.9333], ["Ni", "2a", 0, 0, 0], ["Ni", "2d", 0.5, 0, 0.5], ["O", "2e", 0.6121, 0.25, 0.5728], ["O", "2e", 0.8515, 0.25, 0.0304], ["O", "4f", 0.199, 0.0685, 0.7061], ["O", "4f", 0.3207, 0.0668, 0.1816]], "relaxed_in": "r²SCAN+U (U = 2.4 eV on Ni)", "starting_structure": "a calculated one from the Materials Project", "slab": {"atoms": 100, "thickness_A": 21.9, "surface_cell": {"a": 5.62, "b": 9.4, "gamma": 89.7}}}, "ground_state": {"method": "r²SCAN+U", "program": "dft", "energy_above_hull_meV_per_atom": 33, "magnetic_order": "antiferromagnetic"}, "notes_on_the_results": {"notes": ["As cut, the slab has an electric field inside, from a polar cut or from charge that passes between its sides, and it wasn't relaxed. Another termination of this face needn't have one. Such a field tilts a slab's levels, and makes its energy depend on its thickness. So its figures are unreliable, and none is given as a value.", "The cut breaks 11.4 Bi–O (2.09 to 2.63 Å) and 11.4 Ni–O (2.05 to 2.10 Å) bonds per nm², besides 5.7 Bi–O (2.77 to 2.86 Å) contacts, for the two new faces together."], "on_the_method": {"known_error": "None applies, since it gives no value."}}, "run_times": {"this_property": ["The learned potential PET-OMat, first guess at the structure, which DFT may not use (20 atoms): 11 s on 4 vCPUs (AMD EPYC).", "The learned potential PET-OMat, screening and relaxations of candidate slabs, 6 runs: from 96 s (at most 96 atoms, 1 face) to 5.5 min (at most 96 atoms, 13 faces) on 16 vCPUs (AMD EPYC), summing to 20 min.", "r²SCAN+U single point, 27 runs (spin-polarised): from 14 s (20 atoms, 120 k-points) to 28 min (100 atoms, 60 k-points, cell with vacuum) on 16 vCPUs, summing to 2.2 h.", "r²SCAN+U relaxation in a fixed cell, 7 runs (spin-polarised, cell with vacuum): from 66 s (40 atoms, 20 k-points, 7 steps) to 12 min (60 atoms, 49 k-points, 7 steps) on 16 vCPUs, summing to 39 min.", "r²SCAN+U single point with band energies, 5 runs (spin-polarised): from 10 s (20 atoms, 45 k-points, bands at 1 k-point) to 12 min (60 atoms, 110 k-points, bands at 38 k-points, cell with vacuum) on 16 vCPUs, summing to 28 min.", "HSE06 single point with band energies (20 atoms, 45 k-points, bands at 7 k-points, spin-polarised): 69 s on 16 vCPUs (AMD EPYC).", "HSE06 single point, 3 runs (spin-polarised, cell with vacuum): from 8.9 min (60 atoms, 6 k-points) to 15 min (80 atoms, 6 k-points) on 16 vCPUs, summing to 34 min.", "Together these used 67 vCPU-hours.", "These runs were for 6 cuts of its faces together."]}}